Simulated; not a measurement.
{"formula": "ZnCo2F6", "space_group": "P-31m", "property": "effective masses", "method": {"name": "r²SCAN+U without spin–orbit coupling or phonons, as the bare bands' conductivity masses, averaged over each edge's carriers at 300 K", "program": "The DFT code and BoltzTraP2 26.3.1"}, "notes": ["A carrier's mass is the harmonic mean over directions.", "The distance to the next band is the least at one k-point, among the states within 0.1 eV of the edge.", "The moments are held in their order, which a real crystal may have lost at 300 K. Another order, even of nearly the same energy, can halve or double a heavy mass.", "Values are capped at 50 mₑ. A heavier mass is only rough, and the interpolation's noise can make it far too light.", "These masses can depend strongly on the U, and with the same U two codes differed by a quarter in one of our tests. Real carriers in such a crystal may hop as small polarons, which are left out.", "The remaining notes are on the crystal's structure and ground state.", "In our tests on five chlorides and bromides, the gap in r²SCAN with a U was up to 1.5 eV too narrow. We have tested no fluoride, whose gap may be several eV too narrow.", "r²SCAN+U can choose the wrong magnetic order, or give one to a crystal that really has none."], "caution": "Some of these results are doubtful; see the notes after them.", "structure": {"cell": {"a": 5.189, "c": 4.392}, "sites": [["Zn", "1a", 0, 0, 0], ["Co", "2d", "1/3", "2/3", 0.5], ["F", "6k", 0.3304, 0, 0.2562]], "relaxed_in": "r²SCAN+U (U = 2.3 eV on Co)", "starting_structure": "a calculated one from the Alexandria database"}, "values": {"electron_mass_mₑ": 0.67, "electron_masses_by_direction_mₑ": {"in the ab plane": 0.65, "along c": 0.7}, "electron_density_of_states_mass_mₑ": 0.59, "effective_density_of_conduction_states_at_300_K_per_cm3": 1.1e+19, "distance_to_the_next_conduction_band_of_its_spin_eV": 0.1, "hole_mass_mₑ": 23, "hole_masses_by_direction_mₑ": {"in the ab plane": 15, "along c": "over 50"}, "hole_density_of_states_mass_mₑ": 23, "effective_density_of_valence_states_at_300_K_per_cm3": 2.8e+21, "distance_to_the_next_valence_band_of_its_spin_eV": 0.0}, "ground_state": {"method": "r²SCAN+U", "program": "dft", "energy_above_hull_meV_per_atom": 34, "magnetic_order": "antiferromagnetic"}, "notes_on_the_results": {"notes": ["Holes: 15.2 mₑ in the ab plane and 7000 along c, with a harmonic mean of 22.8. Their density-of-states mass, with all bands and valleys, is 23.1 mₑ. Two bands of one spin meet at the edge.", "The magnetic cell is twice as large as the crystal's primitive cell. That folds the bands, so the next band can be the same one, brought from another wavevector."], "on_the_method": {"known_error": "We have no test on magnets or on bands as narrow as its holes', whose masses depend strongly on the functional and the U, and whose real carriers often hop as small polarons."}}, "run_times": {"this_property": ["r²SCAN+U single point with band energies, 5 runs (18 atoms, 245 k-points, spin-polarised): from 13 s (bands at 40 k-points) to 58 s (bands at 320 k-points) on 16 vCPUs (AMD EPYC), summing to 2.6 min.", "BoltzTraP2, band interpolation and Boltzmann transport (18 atoms, 14 bands, 149 irreducible k-points): 8 s on 4 vCPUs (AMD EPYC).", "Together these used 42 vCPU-minutes."]}}